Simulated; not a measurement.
{"formula": "Cs2NaLiSe2", "space_group": "Ibam", "property": "band gap", "method": {"name": "HSE06, without phonons or spin–orbit coupling, but for the values that name the coupling", "program": "dft", "known_error": "In our tests on 150 semiconductors to which it gave 1 to 4 eV, HSE06 missed the measured gap by 0.3 eV on average, and was up to about 1 eV too narrow in ionic ones."}, "notes": ["The change that spin–orbit coupling makes to the gap is from HSE06 made self-consistent with it.", "In our tests on 16 gaps under 4 eV, HSE06 with the coupling was 0.2 eV narrower than measured on average, and it can be 1 eV narrower in an ionic crystal.", "Coordinates of k are in the reciprocal axes of the conventional cell."], "structure": {"cell": {"a": 6.83, "b": 15.809, "c": 6.791}, "sites": [["Cs", "8j", 0.2535, 0.3261, 0], ["Na", "4a", 0, 0, 0.25], ["Li", "4b", 0.5, 0, 0.25], ["Se", "8j", 0.2297, 0.5905, 0]], "relaxed_in": "r²SCAN+rVV10", "starting_structure": "a calculated one from the Alexandria database"}, "values": {"band_gap_eV": 3.27, "gap_type": "indirect", "valence_top_at": "zone-boundary point k = (0, 1, 0)", "conduction_bottom_at": "Γ", "least_direct_gap_eV": 3.38, "least_direct_gap_at": "Γ", "band_gap_with_spin_orbit_eV": 3.14, "least_direct_gap_with_spin_orbit_eV": 3.25}, "ground_state": {"method": "r²SCAN+rVV10", "program": "dft", "energy_above_hull_meV_per_atom": 9, "band_gap_eV": 2.8, "magnetic_order": "none"}, "run_times": {"this_property": ["HSE06 single point with band energies, 2 runs (12 atoms, bands at 5 k-points): 34 s (16 k-points) and 45 s (32 k-points) on 16 vCPUs (Intel Xeon).", "r²SCAN+SOC single point with band energies (12 atoms, 16 k-points, with a search for the band edges over many further k-points): 27 s on 16 vCPUs (Intel Xeon).", "HSE06+SOC single point (12 atoms, 16 k-points): 1.9 min on 16 vCPUs (Intel Xeon).", "r²SCAN single point, 2 runs (12 atoms): 12 s (32 k-points) and 24 s (120 k-points) on 4 vCPUs (Intel Xeon).", "r²SCAN single point with band energies (12 atoms, 32 k-points, bands at 60 k-points): 18 s on 16 vCPUs (Intel Xeon).", "r²SCAN single point with band energies, 2 runs (12 atoms, 32 k-points): 14 s (bands at 18 k-points) and 14 s (bands at 14 k-points) on 4 vCPUs (Intel Xeon).", "Together these used 67 vCPU-minutes."]}}